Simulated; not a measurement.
{"subject": "AlN with As on 2.78% of the N sites (1.3×10²¹ cm⁻³)", "series": ["Dopants on 2.78% of the N sites of AlN (1.3×10²¹ cm⁻³)", "As on N in AlN"], "host": {"name": "AlN", "space_group": "P6_3mc", "conventional_vectors_ang": {"a": [3.107, 0.0, 0.0], "b": [-1.554, 2.691, 0.0], "c": [0.0, 0.0, 4.979]}, "about": "Its lattice was relaxed beforehand in our DFT code, with r²SCAN.", "conduction_edge_at": "Γ", "valence_edge_at": "Γ"}, "cell": {"about": "One neutral dopant in a periodic cell with the undoped lattice, so the dopants form an ordered array, all of them substitutional, with no pairs, clusters or compensating defects. It doesn't show whether so much can be dissolved, or how much of it would be active in a real sample. In particular, one neutral dopant can't form a negative DX centre by taking another's electron.", "formula": "Al36N35As", "nearest_dopants_apart_ang": 9.3, "vectors_ang": [[4.661, -8.072, 0.0], [-9.321, 0.0, 0.0], [0.0, 0.0, -9.958]]}, "structure": {"method": "r²SCAN in VASP 6.6.1 (our patched build), on a k-mesh of 3×3×3, through Γ, with our own optimiser. PBEsol first relaxed 6 starts with no symmetry in a cell of 72 atoms: the dopant on its site, with its neighbours moved out or in, with a bond broken in either of two ways, and shaken. r²SCAN then relaxed the lowest few there, each with the symmetry that it nearly had, and the best once more with no symmetry and a bond stretched. A form with less symmetry is taken only if it's lower by about 0.03 eV. In r²SCAN, a dopant whose valence differs from the replaced atom's began with a moment, and unless one is given lost it, or was lower without it. A hybrid's own relaxation, which wasn't run, might trap a carrier that this leaves free.", "site": "N site, beside 4 Al", "point_group": "3m", "keeps_the_site's_symmetry": true, "dopant's_move_ang": 0.07, "bonds_ang": ["Al 2.209", "Al 2.209", "Al 2.209", "Al 2.261"], "the_replaced_atom's_bonds_ang": ["Al 1.888", "Al 1.888", "Al 1.888", "Al 1.900"], "atoms_near_the_dopant_ang": ["As 0.000 0.000 0.000", "Al 1.787 -1.032 0.787", "Al -1.787 -1.032 0.787", "Al 0.000 2.064 0.787", "Al 0.000 0.000 -2.261", "Al 0.000 0.000 3.101", "N 1.605 -0.927 -2.537", "N -1.605 -0.927 -2.537", "N 0.000 1.853 -2.537", "N -3.163 -0.008 0.069", "N 3.163 -0.008 0.069", "N 1.588 -2.736 0.069", "N -1.588 -2.736 0.069", "N -1.575 2.743 0.069", "N 1.575 2.743 0.069", "N 1.604 -0.926 2.654", "N -1.604 -0.926 2.654", "N 0.000 1.852 2.654", "Al -3.099 -0.012 -1.836", "Al 3.099 -0.012 -1.836", "Al 1.559 -2.678 -1.836", "Al -1.559 -2.678 -1.836", "Al -1.539 2.689 -1.836", "Al 1.539 2.689 -1.836", "Al 0.000 -3.582 0.653", "Al -3.102 1.791 0.653", "Al 3.102 1.791 0.653"]}, "lattice_strain": {"method": "r²SCAN in VASP 6.6.1 (our patched build): the doped cell's stress, less the undoped cell's and corrected for the plane waves' cutoff and the forces left on its atoms, over the host's stiffness. This is the strain that would free the cell, to first order, averaged over the dopant's orientations. It includes the free carriers' own effect. The bands below are at the undoped lattice, and the gap's further change is the undoped host's under this strain, in r²SCAN.", "known_error": "Against measured lattices, for 17 dopants in Si, Ge, diamond, GaAs, GaSb and two oxides, the median error in the strain over the dopants' density was 0.25 Å³, or 9%, with every sign right, which passed our check. In those oxides, Nb's in SrTiO₃ was 1% too large, and Sn's in In₂O₃ 37% too small. It has no layered host.", "mean_linear_strain_percent": 0.812, "by_axis_percent": {"across c": 0.81, "along c": 0.817}, "linear_strain_over_the_dopants'_density_ang3": 6.09, "gap's_further_change_eV": -0.223}, "bands": {"method": "Each method is a self-consistent run in VASP 6.6.1 (our patched build) on the structure above, with a Gaussian smearing of 0.08 eV and no spin–orbit coupling. Our own script unfolds its orbitals by projecting them on the host's Bloch states. A doped cell's band edge is where most of the weight of the host's edge state has gone, so the dopant's own states may lie in the gap beyond it. Where the dopant splits degenerate states, an edge or valley is the mean of those that fold onto one k-point of the cell. Changes are from the same cell with no dopant, and an edge's own shift is against the mean potential at the cores of the host's atoms beyond the dopant's neighbours. A share on an atom is that of the weight within all the atoms' spheres. Carriers count as free where over half of their orbital (or 35%, if that gives a whole number of them) lies on the host's few states nearest the edge, or nearly all on its nearest dozen, and the edge itself holds some. Two filled orbitals that share one such state evenly count as one. The plane waves reach 430 eV, with the PAW files Al_GW, As_GW and N_GW. The array folds host states near the conduction edge onto each other, and the dopant's self-consistent potential mixes them. The scattering potential is the root-mean-square matrix element between those that first become nearly level, about 0.80 eV from the edge and 0.63 Å⁻¹ apart, times the cell's volume. Where a second band is nearly level at the same wavevector, the mean includes the element with it too, which may be zero by symmetry. In the Born approximation the rate of scattering between them goes as its square. It isn't a mobility, and says nothing of scattering between other states. It's left out where the dopant mixes them strongly with further levels. Levels are from the doped cell's valence edge, and their ranges are over the k-points that were run. The dopant's own are the states with over a quarter of their weight on it, within the energies that were looked at. For these levels, an edge that isn't well defined is taken as the undoped cell's, aligned by the potential at the cores, or, in a cell with no free carriers or partly filled band, as its lowest empty level, if that is higher.", "known_error": "For 11 isovalent dopants in tetrahedral hosts and In₂O₃, HSE06's change of gap, with the lattice free, always had the measured sign, and a median error of 0.02 eV, or 18% (15 to 34% in the meta-GGAs). It missed our check on the differences between one host's dopants. In our tests on F in ZnO and Al in Si, a cutoff of 620 eV with finer grids moved the meta-GGAs' change of gap, Fermi level and mass by at most 1%. For Al in 54 atoms of Si, a finer k-mesh moved HSE06's by 3%, 1% and under 1%. The array's shape matters. For 147 dopants in two shapes of cell, scaled to one concentration, r²SCAN's change of gap differed by a median of 0.012 eV (28% of it), and for one in ten by over 0.04 eV, or more than its own size.", "HSE06, a screened hybrid": {"k_mesh": "2×2×2, shifted off Γ", "spin": "It was run without spin.", "outcome": "It gives no free carriers.", "undoped_gap_eV": 5.582, "conduction_edge": {"shift_eV": -0.025, "weight_kept_percent": 90, "on_the_dopant_percent": 0.8}, "valence_edge": {"note": "It isn't well defined, since the dopant spreads its weight over levels that lie well apart.", "split_between": [{"shift_eV": -0.201, "weight_percent": 76}, {"shift_eV": 0.863, "weight_percent": 20}]}, "gap_between_the_cell's_filled_and_empty_bands_at_the_k_points_run_eV": 4.362, "conduction_band_at_the_level_that_one_electron_for_each_dopant_would_reach": {"slope_over_the_undoped_band's": 0.96, "at_each_pair_of_k_points": [0.96, 0.95, 0.95, 0.98], "with_only_the_seven_nearest_put_down_to_the_array": 0.92, "with_the_array's_own_slowing": 0.69, "weight_kept_percent": 74, "on_the_dopant_percent": 1.0, "mostly_in_its_shell": "d", "on_the_replaced_atom_when_undoped_percent": 0.9}, "scattering_potential_for_electrons_eV_ang3": 68.0, "impurity_bands_in_the_gap": [{"range_at_its_few_k_points_eV": [0.59, 0.86], "on_the_dopant_percent": 41, "on_its_neighbours_percent": 16, "can_hold_electrons": 2}, {"range_at_its_few_k_points_eV": [0.89, 1.2], "on_the_dopant_percent": 38, "on_its_neighbours_percent": 14, "can_hold_electrons": 4}], "dopant's_own_levels": [{"shell": "p", "range_at_its_few_k_points_eV": [0.59, 1.19], "on_the_dopant_percent": 39}], "energies_looked_at_eV": [-1.3, 8.0], "notes": ["Its k-mesh is too coarse to give a wide band's mean level or filling, and may part one such band into several entries."]}, "r²SCAN, a meta-GGA": {"k_mesh": "6×6×6, shifted off Γ", "spin": "It was run without spin.", "outcome": "It gives no free carriers.", "undoped_gap_eV": 4.882, "conduction_edge": {"shift_eV": -0.018, "weight_kept_percent": 91, "on_the_dopant_percent": 0.7}, "valence_edge": {"note": "It isn't well defined, since the dopant spreads its weight over levels that lie well apart.", "split_between": [{"shift_eV": -0.201, "weight_percent": 74}, {"shift_eV": 0.747, "weight_percent": 23}]}, "gap_between_the_cell's_filled_and_empty_bands_at_the_k_points_run_eV": 3.782, "conduction_band_at_the_level_that_one_electron_for_each_dopant_would_reach": {"slope_over_the_undoped_band's": 0.95, "at_each_pair_of_k_points": [0.95, 0.94, 0.93, 0.98], "with_only_the_seven_nearest_put_down_to_the_array": 0.91, "with_the_array's_own_slowing": 0.68, "weight_kept_percent": 72, "on_the_dopant_percent": 1.0, "mostly_in_its_shell": "d", "on_the_replaced_atom_when_undoped_percent": 1.0}, "scattering_potential_for_electrons_eV_ang3": 70.0, "impurity_bands_in_the_gap": [{"mean_eV": 0.8, "range_eV": [0.47, 1.08], "filled_percent": 100, "on_the_dopant_percent": 37, "on_its_neighbours_percent": 14, "can_hold_electrons": 6}], "dopant's_own_levels": [{"shell": "p", "lies": "in the gap", "mean_eV": 0.79, "range_eV": [0.47, 1.08], "filled_percent": 100, "on_the_dopant_percent": 38}], "energies_looked_at_eV": [-1.2, 7.3]}, "TASK, a meta-GGA made for band gaps": {"k_mesh": "6×6×6, shifted off Γ", "spin": "It was run without spin.", "outcome": "It gives no free carriers.", "undoped_gap_eV": 5.876, "conduction_edge": {"shift_eV": -0.035, "weight_kept_percent": 90, "on_the_dopant_percent": 0.7}, "valence_edge": {"note": "It isn't well defined, since the dopant spreads its weight over levels that lie well apart.", "split_between": [{"shift_eV": -0.206, "weight_percent": 74}, {"shift_eV": 0.788, "weight_percent": 23}]}, "gap_between_the_cell's_filled_and_empty_bands_at_the_k_points_run_eV": 4.711, "conduction_band_at_the_level_that_one_electron_for_each_dopant_would_reach": {"slope_over_the_undoped_band's": 0.93, "at_each_pair_of_k_points": [0.92, 0.92, 0.9, 0.96], "with_only_the_seven_nearest_put_down_to_the_array": 0.88, "with_the_array's_own_slowing": 0.62, "weight_kept_percent": 69, "on_the_dopant_percent": 1.2, "mostly_in_its_shell": "d", "on_the_replaced_atom_when_undoped_percent": 1.0}, "scattering_potential_for_electrons_eV_ang3": 86.0, "impurity_bands_in_the_gap": [{"mean_eV": 0.84, "range_eV": [0.53, 1.13], "filled_percent": 100, "on_the_dopant_percent": 39, "on_its_neighbours_percent": 13, "can_hold_electrons": 6}], "dopant's_own_levels": [{"shell": "p", "lies": "in the gap", "mean_eV": 0.84, "range_eV": [0.53, 1.13], "filled_percent": 100, "on_the_dopant_percent": 39}], "energies_looked_at_eV": [-1.2, 8.3]}, "LAK, a meta-GGA made for gaps and bonding": {"k_mesh": "6×6×6, shifted off Γ", "spin": "It was run without spin.", "outcome": "It gives no free carriers.", "undoped_gap_eV": 5.365, "conduction_edge": {"shift_eV": -0.038, "weight_kept_percent": 89, "on_the_dopant_percent": 0.7}, "valence_edge": {"note": "It isn't well defined, since the dopant spreads its weight over levels that lie well apart.", "split_between": [{"shift_eV": -0.198, "weight_percent": 74}, {"shift_eV": 0.763, "weight_percent": 23}]}, "gap_between_the_cell's_filled_and_empty_bands_at_the_k_points_run_eV": 4.241, "conduction_band_at_the_level_that_one_electron_for_each_dopant_would_reach": {"slope_over_the_undoped_band's": 0.94, "at_each_pair_of_k_points": [0.93, 0.93, 0.91, 0.97], "with_only_the_seven_nearest_put_down_to_the_array": 0.89, "with_the_array's_own_slowing": 0.63, "weight_kept_percent": 67, "on_the_dopant_percent": 1.0, "mostly_in_its_shell": "d", "on_the_replaced_atom_when_undoped_percent": 0.9}, "scattering_potential_for_electrons_eV_ang3": 82.0, "impurity_bands_in_the_gap": [{"mean_eV": 0.81, "range_eV": [0.49, 1.09], "filled_percent": 100, "on_the_dopant_percent": 37, "on_its_neighbours_percent": 15, "can_hold_electrons": 6}], "dopant's_own_levels": [{"shell": "p", "lies": "in the gap", "mean_eV": 0.81, "range_eV": [0.49, 1.08], "filled_percent": 100, "on_the_dopant_percent": 37}], "energies_looked_at_eV": [-1.4, 7.7]}, "agreement": "The methods agree on the number of free carriers."}, "run_times": ["PBEsol relaxation of a doped cell in VASP, 6 runs (72 atoms): 113 to 302 s each on 8 vCPUs (AMD EPYC, Intel Xeon).", "r²SCAN relaxation of a doped cell in VASP (72 atoms): 446 s on 16 vCPUs (AMD EPYC).", "r²SCAN relaxation of a doped cell in VASP (72 atoms): 822 s on 32 vCPUs (Intel Xeon).", "r²SCAN stress of the doped cell in VASP (72 atoms): 1,245 s on 32 vCPUs (AMD EPYC).", "r²SCAN stress of the undoped cell in VASP (72 atoms): 501 s on 32 vCPUs (AMD EPYC).", "r²SCAN bands of the doped cell in VASP (72 atoms): 615 s on 32 vCPUs (AMD EPYC).", "r²SCAN bands of the undoped cell in VASP (72 atoms): 429 s on 32 vCPUs (AMD EPYC).", "TASK bands of the doped cell in VASP (72 atoms): 919 s on 32 vCPUs (AMD EPYC).", "TASK bands of the undoped cell in VASP (72 atoms): 455 s on 32 vCPUs (Intel Xeon).", "LAK bands of the doped cell in VASP (72 atoms): 737 s on 32 vCPUs (AMD EPYC).", "LAK bands of the undoped cell in VASP (72 atoms): 453 s on 32 vCPUs (Intel Xeon).", "HSE06 bands of the doped cell in VASP (72 atoms): 1,218 s on 32 vCPUs (Intel Xeon).", "HSE06 bands of the undoped cell in VASP (72 atoms): 1,860 s on 32 vCPUs (AMD EPYC)."]}